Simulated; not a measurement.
{"material": "amorphous Si₄₈Al₃₂B₂₀ oxide", "nominal_atomic_percent": {"Al": 11.68, "B": 7.3, "O": 63.5, "Si": 17.52}, "how_its_cells_were_made": "The learned potential PET-MAD-S 1.6 cooled 6 melts of about 100 atoms (starting temperature 4100 to 4400 K) at 110 to 120 K/ps, with its pressure corrected to DFT's, to 45% of their starting temperature, and then to 300 K in a few ps. VASP, in r²SCAN+rVV10 without spin, then relaxed each glass's atoms and volume at 0 K. Springs kept the hot anions from pairing. So fast a quench leaves more disorder than a real glass has, and the composition may really crystallise or unmix.", "cell": "Number 6 of 6. One cell's values scatter about the glass's.", "atoms_in_the_cell": {"Al": 12, "B": 8, "O": 66, "Si": 18}, "structure": {"method": "A learned potential's quench, last relaxed in r²SCAN+rVV10 by our DFT code.", "cubic_cell_side_angstrom": 10.952, "positions_angstrom": {"Al": [[10.94, 9.69, 0.09], [1.42, 2.95, 5.8], [8.89, 3.64, 0.32], [4.62, 10.32, 7.76], [10.87, 7.53, 2.74], [10.54, 0.65, 7.23], [6.1, 9.94, 1.86], [6.13, 3.2, 8.08], [0.65, 1.07, 2.18], [0.24, 8.67, 5.76], [10.9, 4.4, 3.11], [6.49, 8.58, 6.6]], "B": [[4.12, 3.81, 9.89], [7.02, 6.92, 8.83], [1.42, 5.83, 1.13], [1.88, 8.21, 1.04], [7.35, 5.17, 4.66], [1.09, 3.44, 0.57], [3.83, 1.39, 5.71], [2.21, 7.93, 4.37]], "O": [[9.56, 4.44, 9.91], [1.46, 4.04, 4.21], [2.0, 0.38, 8.99], [8.0, 6.01, 5.5], [4.63, 10.52, 2.5], [0.71, 2.94, 1.83], [7.6, 2.12, 2.54], [3.56, 6.45, 7.19], [9.37, 10.24, 10.84], [10.33, 0.87, 8.94], [9.25, 7.13, 2.85], [5.86, 1.33, 0.64], [3.62, 4.71, 9.05], [2.14, 6.92, 0.72], [3.95, 0.45, 6.65], [7.3, 5.37, 3.31], [10.33, 7.21, 6.15], [0.86, 0.31, 0.5], [9.41, 4.55, 1.91], [4.87, 0.03, 9.37], [6.63, 1.75, 7.34], [0.9, 9.04, 9.73], [6.05, 8.45, 1.08], [2.66, 1.89, 5.3], [0.58, 9.98, 7.23], [9.31, 1.96, 0.21], [3.32, 1.22, 0.11], [3.1, 8.84, 3.76], [3.94, 3.87, 0.24], [6.55, 7.25, 7.62], [8.14, 0.6, 4.52], [6.67, 4.08, 5.15], [5.34, 3.44, 2.31], [7.73, 6.36, 0.92], [4.99, 2.0, 5.16], [3.02, 9.09, 8.14], [0.81, 8.19, 4.05], [7.33, 4.28, 8.47], [2.57, 6.56, 4.29], [2.16, 4.17, 6.86], [4.71, 8.76, 6.46], [4.08, 4.56, 4.72], [0.1, 1.98, 6.31], [6.12, 6.93, 9.89], [8.74, 0.08, 6.95], [7.66, 10.48, 2.21], [4.9, 2.7, 9.43], [10.1, 4.95, 4.58], [0.49, 8.5, 1.34], [2.0, 0.21, 2.85], [1.28, 4.76, 0.33], [9.63, 4.96, 7.27], [7.14, 3.63, 0.44], [0.68, 5.92, 2.31], [5.17, 5.99, 1.23], [7.76, 0.69, 9.38], [1.31, 2.64, 10.44], [8.34, 6.58, 9.0], [4.85, 3.96, 6.99], [3.11, 4.86, 2.38], [6.44, 10.09, 7.6], [10.12, 9.91, 5.15], [7.57, 9.09, 5.39], [10.0, 0.84, 2.72], [2.78, 9.18, 1.21], [2.1, 8.26, 5.9]], "Si": [[4.78, 1.22, 10.38], [6.27, 6.97, 0.54], [3.11, 10.01, 2.64], [6.5, 2.62, 1.49], [8.77, 5.04, 8.65], [1.56, 9.84, 8.53], [8.61, 10.3, 5.39], [3.35, 8.01, 6.88], [9.59, 5.81, 5.87], [3.45, 4.85, 7.45], [5.17, 3.57, 5.32], [4.48, 4.6, 1.58], [2.75, 5.03, 3.95], [8.41, 0.76, 2.93], [8.43, 5.88, 2.28], [1.84, 1.12, 10.42], [9.23, 0.74, 10.12], [7.38, 0.46, 7.85]]}}, "density": {"method": "The volume that VASP's r²SCAN+rVV10 gave after the learned potential's quench.", "known_error": "It was 4% from the measured density (root mean square) in 45 oxide glasses and dense films.", "g_per_cm3": 2.49}, "thermal_conductivity": {"method": "Calculated by the harmonic theory of Allen and Feldman, in r²SCAN+rVV10 without spin, by our plane-wave PAW DFT code. That relaxed the cell's atoms again at its volume, to 0.003 eV/Å, and found its force constants by perturbation theory, at 500 eV and Γ. They were interpolated to 4×4×4 wavevectors, with the long-ranged forces of the Born charges. A mode's diffusivity sums its couplings to the others by the heat flux, and we gave that sum's delta function a Gaussian's standard deviation of 1.5 meV, which is four spacings of the lower half of the modes. The modes have Bose–Einstein statistics, and the structure is frozen at every temperature. Anharmonicity, the long free paths of sound waves, any electrons' heat and a film's interfaces are left out.", "known_error": "It usually reads low, and it failed its check on films. For about 55 bulk oxide glasses at room temperature, it gave a median 0.8 of the measured value, and 0.65 to 1.1 for eight in ten. About a quarter of those were measured as diffusivities, which we multiplied by our own heat capacities. For 19 oxide and nitride films the median was 0.8 too, but that range was 0.5 to 1.6, and it predicted the changes between one laboratory's films no better than assuming none. In–Zn and In–Ga–Zn oxides read 0.45 to 0.75, and no oxide of Hf or Zr could be checked. Other temperatures are nearly unchecked, and the cold values can be much lower still, as Si₃N₄'s was at 100 K.", "at_300_k_w_per_m_k": 0.913, "along_x_y_and_z_at_300_k_w_per_m_k": [0.952, 0.909, 0.877], "by_temperature_w_per_m_k": {"100 K": 0.421, "150 K": 0.609, "200 K": 0.743, "250 K": 0.84, "300 K": 0.913, "400 K": 1.01, "500 K": 1.07, "600 K": 1.11}}, "dielectric_response": {"method": "Perturbation theory in r²SCAN+rVV10 by our DFT code, on a shifted 2×2×2 mesh, with the ions' part from the harmonic modes at Γ. One soft mode can dominate that part in a cell.", "known_error": "These weren't themselves checked against measurements. In 356 oxide cells both constants were a median 2% above those of a method in VASP, whose static constant erred by about 25% against measured oxides. That one was 1.6 to 1.8 times too high for five of nine films with much La or Zr, and only 0.4 to 0.6 of the four highest measured constants, those of Nb₂O₅, SrTa₂O₆, LaLuO₃ and a bismuth borate.", "electronic_dielectric_constant": 2.39, "static_dielectric_constant": 5.15, "mean_born_charges_e": {"Al": 2.76, "B": 2.27, "O": -1.66, "Si": 3.23}}, "run_times": ["r²SCAN+rVV10 relaxation, perturbation theory with a field and Allen–Feldman sums in our DFT code (104 atoms): 400 s on 16 vCPUs (AMD EPYC)."]}